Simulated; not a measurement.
{"step": "Al(CH3)3* → Al(CH3)2* + CH3*", "covered_by": "Br*, 7 in the cell, or 6.3 a nm²", "face": "Mo(321)", "about": "Part of a network of reactions for the thermal atomic layer deposition of Mo on itself. The slab was cut from the crystal at rev-vdW-DF2's lattice (a = 3.149 Å), and is 8.2 Å thick, with its lowest 45% of atoms held. It has narrow (110) terraces, between close-packed steps. In rev-vdW-DF2's tests of this slab with Cl, CO and an adatom, a finer k-mesh than the energies' moved an energy of adsorption by up to 0.02 eV (0.9%), a wider cell (where the site was the same) by 0.010 eV (0.5%), and more held layers by 0.007 eV (0.4%), where the percentages are of those energies' mean size.", "method": "Plane-wave PAW DFT in our DFT code. rev-vdW-DF2 made the structures and vibrations, from starts that learned potentials proposed, and r²SCAN+rVV10, optB88-vdW and RPBE are single points on those structures. optB88-vdW is close kin to rev-vdW-DF2, so their agreement shows little. RPBE has no dispersion, so it binds large fragments too weakly, to the slab and to each other. A star marks what is adsorbed. Energies are electronic, with no zero-point energy unless they say so. PET-MAD ran with D3 dispersion. The slab is Mo66, with its lowest 30 atoms held, in a cell of 1.11 nm² by 25 Å, with a dipole correction. Its k-mesh is 2×2 shifted for structures and 3×3 for energies, which are extrapolated from a Gaussian smearing of 0.2 eV. Each energy had a search for lower electronic states. rev-vdW-DF2's also tested for a magnet, and the other methods have spin only where it found one. In a bond or a structure the slab's atoms are marked (s) and the layer's (l), and z is from the slab's highest atom under the layer alone. Atoms count as bonded within 1.22 times the sum of their covalent radii plus 0.1 Å, and hollows of different stacking aren't told apart. Wavenumbers are with the slab held still, so by the reduced mass the stretch of a bond to one of its atoms is too low, by up to about half where that atom is much the lighter. The layer is held still too, so the stretch of a heavy atom's bond to one of its light atoms can be several times too low. The layer's copies are spectators, and whatever the equation names is added to them. Every structure has that same count, which stay whole on the slab but are arranged anew, and its energy is taken against the layer alone, as its own search arranged it, which needn't be the lowest way. What is added can squeeze the spectators into the rest of a small cell, which can cost more than on a wide face at this coverage. Only a metal atom that is added, bare or in a complex, may bond to spectators, and not if one of its ligands is their like. Any other bond to one counts as another species, and so as another step. Whether such a layer would form, or last at a process's temperature, isn't tested here. Each reactant and product is at its lowest found, in a cell of its own with the whole layer. But Al(CH3)3* was sought by landing the free molecule, so a lower form may lie behind a barrier. A path may pass through such a form, and the values still count from the given one.", "the_layer_alone_in_rev-vdW-DF2": {"copies_by_their_bonds": {"Br to 3 Mo": 4, "Br to 2 Mo": 3}}, "search": "The learned potential PET-MAD began 18 scans and 40 guesses with the bonds half made, tried tops in 64 further arrangements of the spectators, and refined the lowest. DFT tried 3 of its lowest paths, and a lower one may exist. Moves between sites, of the spectators too, are taken to be faster than the step.", "known_errors": ["Against 15 barriers of small molecules on Ru, Rh, Ir and NiAl, derived from measurements (three are those of functionals that match molecular beams, one of them RPBE), the mean absolute error was 0.41 eV (46% of the mean size) in rev-vdW-DF2, 0.50 (55%) in r²SCAN+rVV10, 0.35 (39%) in optB88-vdW and 0.16 (18%) in RPBE. On average rev-vdW-DF2 put the 7 from the gas 0.56 eV (77%) too low, the 5 splittings on the surface 0.29 eV (31%) too low and the 3 recombinations 0.28 eV (22%) too high. In rev-vdW-DF2, 29 differences between them of over 0.2 eV (0.87 on average) were 58% off, and 86% had the right sign. So rev-vdW-DF2 missed our pass mark (0.2 eV and 25%, with differences under 50% off and 85% right in sign). RPBE met it. Trends between faces are barely tested. No measured case had a halogen, a precursor or a large ligand, or was on Mo or a silicide.", "In all 26 whole reactions that were checked against tabulated enthalpies (of metal halides, carbonyls and RuO₄), all four methods put the way from the gaseous precursor to the film too far uphill, by a mean 1.6 to 1.9 eV a molecule (47% to 57% of the mean size). Their spread doesn't show this error, and how it's shared among the steps is unknown.", "That check is of clean faces. Among spectators only two values were checked, water's binding among O on Ru and CO's barrier to burning among O on Rh (with 0.44 of a layer, against the measured 0.5), and the mean absolute error was 0.18 eV (20% of the mean size) in rev-vdW-DF2, 0.33 (37%) in r²SCAN+rVV10, 0.18 (21%) in optB88-vdW and 0.27 (30%) in RPBE. These are too few for a pass.", "A lower arrangement may exist. A fragment that is no step's reactant has seldom had such a start.", "Of 161 random states and tops on covered faces, a search twice as long from another seed found one lower by over 0.1 eV for 29 (18%), by 1.12 eV at most, and only a higher one for 25. It found one for 1 of the 2 that had none.", "In 14 random cases with no spin in the narrower cells, VASP's r²SCAN+rVV10 gave the saddles' heights over their two ends within 0.008 eV of this program's on average (1.0% of their mean size), and 0.04 eV at worst."], "outcome": "The top is a saddle that was converged on DFT's forces, with a negative curvature along its mode. DFT relaxations from its two sides gave the structures before and after it. Those could stop at 0.05 eV/Å, so either may be a shelf and no true minimum.", "top_above_the_reactants_eV": {"covered": {"rev-vdW-DF2": 0.16, "r²SCAN+rVV10": 0.23, "optB88-vdW": 0.19, "RPBE": 0.06, "range": "0.17 eV, 106% of their mean size (0.07 eV without RPBE)"}, "clean": {"rev-vdW-DF2": 0.01, "r²SCAN+rVV10": -0.02, "optB88-vdW": 0.04, "RPBE": 0.11}}, "top_above_the_free_molecule_eV": {"covered": {"rev-vdW-DF2": -0.54, "r²SCAN+rVV10": -0.8, "optB88-vdW": -0.37, "RPBE": 1.4, "range": "2.20 eV, 283% of their mean size (0.43 eV without RPBE)", "signs": "differ, but only by RPBE's"}, "clean": {"rev-vdW-DF2": -2.46, "r²SCAN+rVV10": -2.86, "optB88-vdW": -2.33, "RPBE": -1.18}}, "rise_of_the_top_from_the_clean_face_eV": {"rev-vdW-DF2": 1.92, "r²SCAN+rVV10": 2.07, "optB88-vdW": 1.96, "RPBE": 2.59, "range": "0.67 eV, 31% of their mean size (0.15 eV without RPBE)", "signs": "agree"}, "entrance": "PET-MAD pressed the molecule through the layer onto the slab and lifted it off in several ways, and DFT relaxed only the highest point of the lowest one or two, with the height of its centre held and springs that keep its bonds from stretching far, which can raise it. A point whose layer then moved by over 0.8 Å is passed over, so the easiest way in may be lower. It lay 4.6 Å from the slab, and at -0.25 eV against the free molecule in rev-vdW-DF2. So no clear barrier over the gas was seen, but the potential may hide one further in.", "rates": {"about": "By transition-state theory, at kT/h over the highest in free energy of the top and the two sides, with no tunnelling, diffusion or count of equivalent paths. Where two fragments meet, a constant is per site, and is to be multiplied by both coverages. The adsorbate's atoms vibrate harmonically on a rigid slab, with imaginary modes and those under 50 cm⁻¹ raised to that, which understates the entropy of what is loosely bound. They leave out the layer's own vibrations and the entropy of its arrangements. The products apart have no energy here, so no rise to them is counted.", "°C": [200, 300, 400], "forward": {"rev-vdW-DF2_zero_point_change_to_the_top_eV": -0.01, "rev-vdW-DF2_prefactor_over_the_top_at_300_°C_per_s": "1.2e+13", "log10_rate_constant_per_s": {"rev-vdW-DF2": [11.4, 11.8, 12.0], "r²SCAN+rVV10": [10.8, 11.2, 11.5], "optB88-vdW": [11.1, 11.5, 11.8], "RPBE": [12.6, 12.7, 12.8], "range": [1.8, 1.5, 1.3], "range_without_RPBE": [0.6, 0.6, 0.5]}}, "from_the_gas": {"about": "Of an ideal gas that is trapped at every collision, and then either leaves or takes this step, on 15 sites a nm². It assumes a free way to where the path begins, which may be a ready hole in the layer, so the real chance may be orders of magnitude lower.", "collisions_per_site_and_s_at_10_Pa": [9500.0, 8600.0, 8000.0], "log10_chance_per_collision_if_the_way_in_is_free": {"rev-vdW-DF2": [-2.1, -3.0, -3.5], "r²SCAN+rVV10": [-0.1, -0.8, -1.6], "optB88-vdW": [-3.9, -4.4, -4.8], "RPBE": [-22.8, -20.0, -18.0], "range": [22.7, 19.2, 16.4], "range_without_RPBE": [3.8, 3.6, 3.2]}}}, "in_rev-vdW-DF2": {"apart": {"Al(CH3)3*": "Al to 5 Mo; C to 1 Mo (×3); H to 1 Mo", "CH3*": "C to 2 Mo"}, "along_the_path": {"before": {"eV_against_the_top_on_the_structures_mesh": 0.0, "parting_Al1–C2_Å": 2.3, "bonded": "Al to 3 Mo; C to 1 Mo (×2); Al to a spectator's Br"}, "top": {"eV_against_the_top_on_the_structures_mesh": 0.0, "parting_Al1–C2_Å": 2.6, "bonded": "Al to 4 Mo; C to 1 Mo (×2)"}, "after": {"eV_against_the_top_on_the_structures_mesh": -0.05, "parting_Al1–C2_Å": 3.33, "bonded": "Al to 4 Mo; C to 1 Mo (×2)"}}, "at_the_top": {"bonds_to_the_slab_Å": {"Al1–Mo(s)": [2.72, 2.87, 2.95, 3.31], "C2–Mo(s)": [2.18], "C6–Mo(s)": [2.46]}, "own_bonds_Å": {"Al1–C6": 2.07, "Al1–C10": 2.01}, "bader_charge_e": -0.16, "bader_charges_e": {"Al1": 1.67, "C2": -0.52, "C6": -0.69, "C10": -0.66}, "work_function_eV": {"the_layer_alone": 4.72, "with_it": 4.51}, "wavenumbers_cm-1": "46i 127 139 146 166 197 224 237 276 287 306 333 390 400 482 526 577 588 655 694 704 1140 1176 1190 1328 1345 1365 1379 1411 1421 2767 2868 2925 2932 2952 2989 3004 3035 3039", "to_the_nearest_spectators_Å": ["H7–Br(l) 2.64", "H7–Br(l) 2.83", "H5–Br(l) 3.03"], "structure_Å": "Al1 0.00 0.00 1.31; C2 -0.41 -2.40 2.19; H3 0.54 -2.71 2.66; H4 -0.97 -1.78 2.90; H5 -1.04 -3.32 2.06; C6 -1.85 0.63 2.01; H7 -2.94 0.68 1.81; H8 -1.55 1.69 2.06; H9 -1.80 0.18 3.02; C10 1.00 0.25 3.03; H11 2.03 0.63 2.94; H12 0.44 0.96 3.66; H13 1.05 -0.70 3.58; Mo(s) -0.24 0.05 -1.55; Mo(s) 0.71 2.45 -0.80; Mo(s) -0.26 -2.65 0.03; Mo(s) -2.27 -0.67 -0.03; Br(l) -4.95 2.36 2.14; Br(l) -3.96 -1.95 1.59; Br(l) 0.00 -6.11 1.51"}}, "notes": ["The clean face's top is no saddle.", "In RPBE the reactant lies above the free molecule at this structure, so barriers and rates from that state mean little there."], "doubts": ["Some of these results are doubtful; see the notes after them."], "notes_on_the_results": {"doubts": ["In rev-vdW-DF2 1 of 6 starts of Al(CH3)3* didn't stay as they were. The lowest of those became Al(CH3)* + 2 CH3*, 0.40 eV below the given state, which may be short-lived.", "In rev-vdW-DF2 1 of 5 starts of Al(CH3)3* on the clean face didn't stay as they were. The lowest of those became Al(CH3)2* + CH3*, 0.77 eV below the given state, which may be short-lived."]}, "run_times": ["a search for a fragment's layers with the learned potential PET-MAD (80 atoms): 1,200 s on 16 vCPUs (AMD EPYC).", "anneals by molecular dynamics, and relaxations with a learned potential, and not DFT (73 atoms): 96 s on one shared H100.", "relaxations with a learned potential, and not DFT (73 atoms): 1 s on one shared H100.", "rev-vdW-DF2 relaxation of a slab in our DFT code, 4 runs (73 atoms): 66 to 90 s each on 16 vCPUs (AMD EPYC).", "rev-vdW-DF2 single point on a slab in our DFT code, with a search for lower electronic states, 3 runs (73 to 86 atoms): 28 to 459 s each on 16 vCPUs (AMD EPYC, Intel Xeon).", "a search for a fragment's poses with the learned potential PET-MAD (79 atoms): 690 s on 16 vCPUs (AMD EPYC).", "a search for a step's saddles with the learned potential PET-MAD, 2 runs (79 to 86 atoms): 825 to 832 s each on 16 vCPUs (Intel Xeon).", "a search for a fragment's poses among spectators with the learned potential PET-MAD (86 atoms): 499 s on 16 vCPUs (AMD EPYC).", "rev-vdW-DF2 search for a saddle and its ends in our DFT code, with the learned potential PET-MAD choosing the steps (86 atoms): 975 s on 16 vCPUs (AMD EPYC).", "r²SCAN+rVV10 single point on a slab in our DFT code, with a search for lower electronic states, 2 runs (73 to 86 atoms): 178 to 239 s each on 16 vCPUs (AMD EPYC, Intel Xeon).", "optB88-vdW single point on a slab in our DFT code, with a search for lower electronic states, 2 runs (73 to 86 atoms): 58 to 77 s each on 16 vCPUs (AMD EPYC, Intel Xeon).", "RPBE single point on a slab in our DFT code, with a search for lower electronic states, 2 runs (73 to 86 atoms): 48 to 63 s each on 16 vCPUs (AMD EPYC, Intel Xeon).", "rev-vdW-DF2 force constants of an adsorbate by finite differences in our DFT code, 3 runs (86 atoms): 432 to 664 s each on 16 vCPUs (AMD EPYC, Intel Xeon)."]}